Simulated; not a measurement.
{"formula": "Cu2HfSe3", "space_group": "C2/m", "property": "point defect", "of": {"defect": "Hf on Cu's site", "site": ["Cu", "4i", 0.045, 0, 0.1596]}, "method": {"name": "HSE06 supercell at one k-point, with the atoms held where r²SCAN left them after a search in PBEsol, and corrected for its size", "program": "VASP 6.6.1, with our DFT code for the band gap and the permittivities, and pydefect 0.10.1 for the correction"}, "notes": ["Where Hf has a partly filled d or f shell, its levels are less sure, since its structures and spins come from semilocal functionals, and a hybrid too can misplace such a shell.", "Each charge's spin was chosen at a k-point that splits degenerate levels, and in PBEsol unless another came close there, so a higher one may be the true one. Only the nearest neighbours are listed, so longer bonds may be left out.", "The remaining notes are on the crystal's structure and ground state.", "r²SCAN puts Cu's and Ag's filled d levels too high, so such a compound's gap is typically 0.6 to 1.1 eV too narrow, and can close."], "caution": "Some of these results are doubtful; see the notes after them.", "values": {"host_band_gap_eV": 1.27, "stable_charges": [3, 2, 1, 0], "further_charges_may_be_stable": true, "transition_levels": [{"charges": "+3/+2", "above_valence_band_eV": 0.51, "below_conduction_band_eV": 0.76}, {"charges": "+2/+1", "above_valence_band_eV": 0.74, "below_conduction_band_eV": 0.53}, {"charges": "+1/0", "above_valence_band_eV": null, "below_conduction_band_eV": null}]}, "structure": {"cell": {"a": 19.151, "b": 3.855, "c": 6.842, "beta": 96.83}, "sites": [["Cu", "4i", 0.045, 0, 0.1596], ["Cu", "4i", 0.2906, 0, 0.5587], ["Hf", "4i", 0.3524, 0, 0.9525], ["Se", "4i", 0.0848, 0, 0.8328], ["Se", "4i", 0.2459, 0, 0.2153], ["Se", "4i", 0.4161, 0, 0.6451]], "relaxed_in": "r²SCAN", "starting_structure": "a calculated one, made by putting other elements into a structure from the Materials Project or the Crystallography Open Database and relaxing it with the learned potential PET-OMat"}, "ground_state": {"method": "r²SCAN", "program": "our DFT code", "energy_above_hull_meV_per_atom": 0, "magnetic_order": "none"}, "notes_on_the_results": {"notes": ["Charges from +3 to −3 were calculated, in a supercell of 48 atoms whose images lie 10.3 Å apart. There, at one mean-value k-point, away from Γ, VASP relaxed 29 defect structures with PBEsol, and then, with r²SCAN, the best at each charge that the defect held. A relaxation stops, often at its first step in the second functional, once it is predicted to gain under 4 meV more in the first or 8 meV in the second, and that gain is counted. One that runs out of steps may have up to 50 meV left. The size correction (after Kumagai and Oba) uses a static permittivity of 10 to 22 by axis. Of two sites it is on the one that is lowest at a charge of +3, by 0.74 eV in PBEsol. Its other charges were started only there, and on another site its levels may differ.", "VASP then ran HSE06 on six of the defect's structures and on the perfect cell, with the atoms held. Those are the states that were stable in r²SCAN or might become so, with any other spin that lay lowest in PBEsol but that neither of the two could hold, and the hybrid hasn't tested any other charge. The valence-band top is the perfect cell's highest level, moved by r²SCAN's step from its k-point to the true top, and the gap of 1.3 eV is HSE06's by our DFT code. These values leave out spin–orbit coupling, which narrows the ground state's gap by 0.04 eV.", "As the Fermi level rises through the gap, the defect's charge goes from +3 to +2, then +1, then 0. (+3/+2) lies 0.51 eV above the valence-band top and 0.76 eV below the conduction-band bottom. (+2/+1) lies 0.74 eV above the valence-band top and 0.53 eV below the conduction-band bottom. (+1/0) isn't settled: at a charge of 0, a further electron may well be held like the one before it, but this method can't show by how much. It isn't known whether the defect can turn negative.", "Counting from the valence-band top, the study from r²SCAN's energies, in the same gap, has (+3/+2) at 0.50 eV; (+2/+1) unsettled at 0.81 eV; (+1/0) not settled. That study's energy at a charge of +2 isn't plain r²SCAN's, whose self-interaction tends to spread a carrier. The trapped electron's energy is taken from its orbital, as calculated in the same structure without that carrier.", "At a charge of +3, it has 4 Se at 2.48 to 2.55 Å and 1 Cu at 2.92 Å, where Cu had 4 Se at 2.41 to 2.49 Å, 1 Cu at 2.62 Å and 2 Hf at 2.92 Å (of which 2 Hf are now 3.53 Å away), and lies 0.6 Å off the site. At a charge of +2, with one unpaired electron and 84% of the atoms' spin on two Hf, it has 4 Se at 2.50 to 2.60 Å and 1 Cu at 2.88 Å, where Cu had 4 Se at 2.41 to 2.49 Å, 1 Cu at 2.62 Å and 2 Hf at 2.92 Å (of which 2 Hf are now 3.24 to 3.46 Å away), and lies 0.5 Å off the site. At a charge of +1, with two unpaired electrons and 89% of the atoms' spin on three Hf, it has 4 Se at 2.53 to 2.64 Å, 1 Cu at 2.83 Å and 2 Hf at 3.11 Å, where Cu had 4 Se at 2.41 to 2.49 Å, 1 Cu at 2.62 Å and 2 Hf at 2.92 Å, and lies 0.3 Å off the site.", "With self-interaction taken out, the study in r²SCAN traps an electron 0.77 eV from the conduction-band bottom, at a charge of +2. Methods can differ by half an eV or more on such a carrier, even on one structure.", "These further numbers aren't settled. By HSE06's own states, at +3, +2, +1, 0 and −1, (+1/0) lies 0.04 eV inside the conduction band.", "The charge +2 is stable by only 0.11 eV, which is within this method's error, so it may not be stable at all."], "on_the_method": {"known_error": "This sort of defect wasn't checked systematically, but donors' levels deeper than 0.1 eV were 0.3 eV from measured ones on average, and anion vacancies' 0.5 eV."}}, "run_times": {"this_property": ["Our DFT code, r²SCAN single point (12 atoms, 36 k-points): 31 s on 4 vCPUs (Intel Xeon).", "Our DFT code, HSE06 single point with band energies (12 atoms, 64 k-points, bands at 3 k-points): 5.1 min on 16 vCPUs (Intel Xeon).", "Our DFT code, r²SCAN single point with band energies (12 atoms, 100 k-points, bands at 4 k-points): 23 s on 4 vCPUs (Intel Xeon).", "Our DFT code, r²SCAN DFPT Γ-point phonons, permittivity and Born charges with their ground state (12 atoms, 135 k-points, 600-point k-mesh for the density and further k-points of its own for the field's response): 11 min on 16 vCPUs (Intel Xeon).", "pydefect, finite-size charge corrections, 45 runs: 1 to 3 s each on 4 vCPUs, summing to 92 s.", "Its runs, timed or not, include those on the perfect crystal, and the semilocal search for the defect's structures."]}}